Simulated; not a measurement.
{"formula": "Cu7PSe6", "space_group": "Pna2_1", "property": "Bader charges", "method": {"name": "r²SCAN, with Bader's analysis of the density", "program": "our DFT code", "known_error": "In our tests on over 100 crystals, our DFT code's and VASP's mean charges of an element differed by 0.01 e in the median, and by about 0.3 e at most, in perchlorates, where our DFT code's match a calculation with all the electrons."}, "notes": ["Sites are numbered by element in the order of the structure's list, and are given only where an element's atoms differ by 0.05 e or more.", "A Bader charge is not an oxidation state: in a salt it's usually smaller, and in an alloy it also counts how the atoms share the space.", "Our own script averages the atoms' charges, and gives any maximum of the density on a bond between two like atoms of a non-metal or metalloid to those atoms.", "The remaining notes are on the crystal's structure and ground state.", "r²SCAN puts Cu's and Ag's filled d levels too high, so such a compound's gap is typically 0.6 to 1.1 eV too narrow, and can close."], "caution": "The crystal's structure or ground state is in some doubt; see the notes after the results.", "values": {"mean_charges_e": {"Cu": 0.37, "P": 0.5, "Se": -0.51}, "charges_of_unlike_sites_e": {"Cu1": 0.44, "Cu2": 0.39, "Cu3": 0.35, "Cu4": 0.32, "Cu5": 0.36, "Cu6": 0.36, "Cu7": 0.35, "Se1": -0.44, "Se2": -0.65, "Se3": -0.43, "Se4": -0.44, "Se5": -0.68, "Se6": -0.44}, "mean_basin_volumes_Å3": {"Cu": 14.1, "P": 14.3, "Se": 24.2}}, "structure": {"cell": {"a": 14.366, "b": 7.136, "c": 10.059}, "sites": [["Cu", "4a", 0.0391, 0.073, 0], ["Cu", "4a", 0.0585, 0.4499, 0.3356], ["Cu", "4a", 0.1168, 0.7088, 0.1833], ["Cu", "4a", 0.152, 0.0264, 0.2825], ["Cu", "4a", 0.2138, 0.7242, 0.6672], ["Cu", "4a", 0.2317, 0.411, 0.9656], ["Cu", "4a", 0.2342, 0.5446, 0.4261], ["P", "4a", 0.1272, 0.2479, 0.6676], ["Se", "4a", 0.0076, 0.2489, 0.5274], ["Se", "4a", 0.1113, 0.7672, 0.4202], ["Se", "4a", 0.12, 0.506, 0.7912], ["Se", "4a", 0.1287, 0.9947, 0.7937], ["Se", "4a", 0.1217, 0.2815, 0.1459], ["Se", "4a", 0.2531, 0.2467, 0.5397]], "relaxed_in": "r²SCAN", "starting_structure": "a measured one from the Crystallography Open Database"}, "ground_state": {"method": "r²SCAN", "program": "our DFT code", "energy_above_hull_meV_per_atom": 66, "magnetic_order": "none"}, "notes_on_the_results": {"notes": ["The remaining notes are on the crystal's structure and ground state.", "Learned potentials relaxed some other structures of this formula and put them higher, and DFT didn't calculate them, so one may still be lower."]}, "run_times": {"this_property": ["Our DFT code, r²SCAN single point with Bader charges (56 atoms, 54 k-points): 6.7 min on 16 vCPUs (Intel Xeon)."]}}